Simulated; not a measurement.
{"formula": "Ba2RhZn", "space_group": "P6_3/mmc", "property": "magnetic ground state among collinear orders", "method": {"name": "r²SCAN+rVV10", "program": "dft", "known_error": "On metals with no moment on V to Ni or in an f shell in our tests, it told rightly whether a magnet has a net moment or is an antiferromagnet in 4 of 7, gave moments to 7 of 18 that have no magnetic order, and made weak magnets' moments several times too large. Its competing phases and elements may have used any of our builds. Put on one zero, their energies agreed within 0.13 meV per atom in nine of ten, but about one magnetic run in fifty ended in another state."}, "notes": ["The moments are spins alone, and a site's is that within a sphere whose radius is about 0.4 of its atom's shortest bond."], "caution": "Some of these results are doubtful; see the notes after them.", "structure": {"cell": {"a": 4.42, "c": 16.737}, "sites": [["Ba", "4f", "1/3", "2/3", 0.6241], ["Rh", "2c", "1/3", "2/3", 0.25], ["Zn", "2b", 0, 0, 0.25]], "relaxed_in": "r²SCAN+rVV10", "starting_structure": "a calculated one from the Open Quantum Materials Database"}, "values": {"magnetic_order": "antiferromagnetic", "kind_of_order_is_decided_in_this_method": true, "net_moment_μB_per_formula_unit": 0.0, "site_moments_μB": {"Ba": [0.04, -0.04]}, "list_of_orders": [{"order": "spins opposed in 2/3 of the Ba–Rh pairs at 3.31 Å and none of the Ba–Ba pairs at 4.18 Å", "energy_meV_per_magnetic_atom": -4.1}, {"order": "the ground state's order (spins opposed in all of the Ba–Ba pairs at 4.18 Å)", "energy_meV_per_magnetic_atom": -3.7}, {"order": "parallel spins", "energy_meV_per_magnetic_atom": 0}]}, "ground_state": {"method": "r²SCAN+rVV10", "program": "dft", "energy_above_hull_meV_per_atom": 0}, "notes_on_the_results": {"notes": ["By their coarse meshes of k-points, the list's energies can be several meV off.", "Spins are opposed in all of the Ba–Ba pairs at 4.22 Å and in none at 4.42 Å. Each spin is spread over several atoms or lies between them. The spin density's absolute value adds up to 0.60 μB per formula unit, and the moments within atomic spheres, without their signs, to 0.08. The state that counts as parallel spins has a net moment of 0.56 μB per formula unit. DFT often gives a metal weak moments that the real one lacks, so this one's may not be real.", "This is the lowest state found from 13 collinear starts. The list's distances and energies, per Ba, are from rougher runs with fewer k-points, on the structure relaxed from parallel spins. With the two compared states relaxed and with the full k-points, this state lies 7.1 meV per Ba below parallel spins. Most of the moment lies outside the spheres of the atoms that count as magnetic, so these energies aren't couplings between those atoms' spins. The list leaves out the starts that lost their opposed spins, or that were compared only on other k-points, and some higher states. With the full k-points, the start that is lowest in the list ends 0.4 meV per Ba above this order, before either is relaxed. On the structure relaxed from parallel spins, this order lies 5.6 meV per Ba below them with the full k-points, and 6.0 below them with a finer mesh."]}}